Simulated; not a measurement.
{"material": "amorphous Nb₀.₉Hf₀.₁O₂.₁N₀.₂₃ on InAs", "family": "amorphous insulators on silicon, germanium and other cubic channels", "design": {"channel": "InAs", "host": "Nb", "guest": "Hf", "share": 0.1, "nitrogen": 0.1}, "what": "one periodic stack of amorphous Nb₀.₉Hf₀.₁O₂.₁N₀.₂₃ and InAs(001), with two interfaces", "formula": "Hf5In48Nb42As40N12O109", "method": "A stack is periodic, with two abrupt interfaces on InAs(001), and has no native oxide, interlayer, hydrogen or fixed charge. Both of the channel's faces end in In. The insulator has just enough extra anions to take the electrons of the faces' cut bonds. The insulator was melted and quenched between the faces by the learned potential PET-MAD, with every mass set to 25 u, under restraints that keep the channel whole, its back bonds free of anions, the anions apart and the film unpolarised. Then r²SCAN relaxed it for up to about eight steps at one k-point, with the channel's inner planes held, and lined up the two sides by the potentials at their atoms. The insulator's edges are medians over 6 cells of the glass alone, which PET-MAD quenched and r²SCAN relaxed. They are from PBE0 with 1/ε∞ of exact exchange, in one snapshot of PET-MAD's zero-point and 300 K vibrations. The channel's edges are HSE06's at r²SCAN's lattice, with the valence edge raised as spin–orbit coupling raises r²SCAN's. The code is our DFT code, but for the channel's lattice and spin–orbit shift and the glass's ε∞, which are VASP's.", "check_against_measurements": {"summary": "This method failed its check, against internal photoemission from one group on 12 channels and photoemission from seven groups on silicon. Between channels, a change in the insulator's conduction edge over the channel's valence edge was 0.68 eV off (root mean square), where 0.5 was allowed and predicting no change gives 0.70. A change of insulator was 0.69 eV off for electrons, against 0.64, and 0.87 for holes, against 0.92. Without silica, both were about twice as far off as predicting no change. Against internal photoemission, the conduction edges of insulators other than silica lay 0.5 eV too low on silicon, on average, and 0.5 eV too high on germanium. Barriers for holes were 0.7 eV too high on average, and Al₂O₃'s and HfO₂'s on silicon 0.9 to 2.3 eV too high. Nine of the alloy channels weren't compared, SiGe among them. The channel's gap, which the barrier for electrons subtracts, is unchecked, as are the density, the permittivity and the bonds.", "properties": {}}, "caveats": ["The potential feels no long-range field, and it sets where the ions near the interface end up, and so the interface's dipole. Melting eight pairs again in r²SCAN moved their mean barriers by up to 0.7 eV, and the standard errors leave that out.", "A stack has a gap if r²SCAN gives it over 0.3 eV at its one k-point. The others are averaged in, and the mean is unsound if they are the majority.", "By our own rule, a cell is partly crystallised if its cations' strongest Bragg peak is over half a perfect crystal's. Glassy ones have 0.15 to 0.4 of it, and some lie between.", "The hybrid's gaps of these glasses can miss those of real films by about 2 eV either way. Silica's is 9.9 eV against a measured 8.9 (Afanas'ev and Stesmans, 2000)."], "this_stack": {"electron_barrier_ev": 1.926, "hole_barrier_ev": 2.317, "r2scan_gap_at_one_k_point_ev": 1.22}, "mean_of_all_stacks": {"electron_barrier_ev": 1.987, "hole_barrier_ev": 2.255, "percent_with_a_gap": 90.0}, "partly_crystallised": false, "strongest_bragg_peak_of_the_cations": 0.19, "mean_atom_of_the_channel_faces": {"bonds_to_insulator_anions": 2.375, "bonds_to_insulator_cations": 0.375, "bonds_along_the_face": 0.0, "share_with_under_four_bonds": 0.062}, "largest_force_left_ev_angstrom": 0.159, "quench_ps": 14.1, "structure_from_learned_potential": {"lattice_angstrom": [[12.219, 0.0, 0.0], [0.0, 12.219, 0.0], [0.0, 0.0, 38.304]], "sites_fractional": [["In", 0.9719, 0.9581, 0.4031], ["In", 0.2537, 0.2853, 0.3881], ["In", 0.0127, 0.5311, 0.4031], ["In", 0.236, 0.7482, 0.3951], ["In", 0.4946, 0.0164, 0.3937], ["In", 0.7229, 0.2251, 0.4012], ["In", 0.537, 0.5461, 0.4019], ["In", 0.7161, 0.7792, 0.4098], ["As", 0.1044, 0.3922, 0.3569], ["As", 0.3713, 0.1408, 0.3554], ["As", 0.1188, 0.8819, 0.3585], ["As", 0.3784, 0.6276, 0.3598], ["As", 0.6332, 0.3862, 0.3642], ["As", 0.8728, 0.1171, 0.3635], ["As", 0.6164, 0.8809, 0.3577], ["As", 0.867, 0.6418, 0.3634], ["In", 0.9931, 0.2447, 0.32], ["In", 0.2497, 0.0033, 0.3184], ["In", 0.9948, 0.7446, 0.3195], ["In", 0.2506, 0.5037, 0.319], ["In", 0.5089, 0.262, 0.319], ["In", 0.7508, 0.0004, 0.3193], ["In", 0.4989, 0.7502, 0.3184], ["In", 0.7634, 0.5081, 0.3209], ["As", 0.125, 0.125, 0.2791], ["As", 0.375, 0.375, 0.2791], ["As", 0.125, 0.625, 0.2791], ["As", 0.375, 0.875, 0.2791], ["As", 0.625, 0.125, 0.2791], ["As", 0.875, 0.375, 0.2791], ["As", 0.625, 0.625, 0.2791], ["As", 0.875, 0.875, 0.2791], ["In", 0.0, 0.0, 0.2392], ["In", 0.25, 0.25, 0.2392], ["In", 0.0, 0.5, 0.2392], ["In", 0.25, 0.75, 0.2392], ["In", 0.5, 0.0, 0.2392], ["In", 0.75, 0.25, 0.2392], ["In", 0.5, 0.5, 0.2392], ["In", 0.75, 0.75, 0.2392], ["As", 0.125, 0.375, 0.1994], ["As", 0.375, 0.125, 0.1994], ["As", 0.125, 0.875, 0.1994], ["As", 0.375, 0.625, 0.1994], ["As", 0.625, 0.375, 0.1994], ["As", 0.875, 0.125, 0.1994], ["As", 0.625, 0.875, 0.1994], ["As", 0.875, 0.625, 0.1994], ["In", 0.0, 0.25, 0.1595], ["In", 0.25, 0.0, 0.1595], ["In", 0.0, 0.75, 0.1595], ["In", 0.25, 0.5, 0.1595], ["In", 0.5, 0.25, 0.1595], ["In", 0.75, 0.0, 0.1595], ["In", 0.5, 0.75, 0.1595], ["In", 0.75, 0.5, 0.1595], ["As", 0.125, 0.125, 0.1196], ["As", 0.375, 0.375, 0.1196], ["As", 0.125, 0.625, 0.1196], ["As", 0.375, 0.875, 0.1196], ["As", 0.625, 0.125, 0.1196], ["As", 0.875, 0.375, 0.1196], ["As", 0.625, 0.625, 0.1196], ["As", 0.875, 0.875, 0.1196], ["In", 0.002, 0.9973, 0.0805], ["In", 0.2552, 0.2482, 0.0809], ["In", 0.0036, 0.4961, 0.0802], ["In", 0.2503, 0.7527, 0.0793], ["In", 0.5096, 0.9877, 0.079], ["In", 0.7509, 0.248, 0.0805], ["In", 0.4907, 0.5067, 0.0785], ["In", 0.752, 0.7472, 0.0805], ["As", 0.1266, 0.3649, 0.0414], ["As", 0.3755, 0.117, 0.0411], ["As", 0.1173, 0.8711, 0.0374], ["As", 0.3769, 0.6406, 0.0369], ["As", 0.6136, 0.3611, 0.0396], ["As", 0.8843, 0.1294, 0.0419], ["As", 0.6413, 0.8721, 0.0394], ["As", 0.8901, 0.6343, 0.0416], ["In", 0.0052, 0.2398, 0.9978], ["In", 0.2167, 0.0299, 0.004], ["In", 0.9988, 0.7594, 0.9898], ["In", 0.223, 0.518, 0.0072], ["In", 0.5275, 0.2006, 0.0001], ["In", 0.7833, 0.9966, 0.9998], ["In", 0.5133, 0.7676, 0.9937], ["In", 0.7437, 0.5089, 0.0151], ["O", 0.1014, 0.2866, 0.5029], ["O", 0.6701, 0.0735, 0.915], ["O", 0.7613, 0.1946, 0.4532], ["O", 0.7048, 0.8479, 0.7481], ["N", 0.1536, 0.9379, 0.7667], ["O", 0.0877, 0.7961, 0.8148], ["Nb", 0.2262, 0.2234, 0.4805], ["Nb", 0.8097, 0.8475, 0.8412], ["Nb", 0.1354, 0.1676, 0.9237], ["Hf", 0.8164, 0.7316, 0.7495], ["O", 0.8903, 0.6687, 0.5622], ["N", 0.259, 0.8218, 0.5902], ["N", 0.1848, 0.5017, 0.4789], ["Nb", 0.6781, 0.0712, 0.466], ["Nb", 0.539, 0.0104, 0.9472], ["O", 0.2882, 0.0503, 0.6061], ["Hf", 0.9455, 0.5151, 0.9489], ["O", 0.6817, 0.811, 0.558], ["O", 0.2372, 0.3633, 0.7161], ["Nb", 0.5584, 0.8787, 0.7312], ["Nb", 0.44, 0.7391, 0.8096], ["O", 0.5965, 0.121, 0.4202], ["Nb", 0.3374, 0.8057, 0.6922], ["O", 0.0656, 0.5637, 0.8536], ["Nb", 0.2967, 0.0037, 0.7657], ["O", 0.6967, 0.6739, 0.9164], ["N", 0.2947, 0.5531, 0.9575], ["Nb", 0.3551, 0.9383, 0.5811], ["O", 0.8525, 0.9364, 0.901], ["O", 0.4645, 0.1407, 0.952], ["O", 0.6449, 0.9209, 0.6877], ["O", 0.0125, 0.8344, 0.5561], ["O", 0.1242, 0.6104, 0.7729], ["Hf", 0.2033, 0.7588, 0.7787], ["O", 0.1802, 0.1535, 0.6633], ["Nb", 0.1998, 0.2797, 0.7493], ["Nb", 0.5568, 0.791, 0.8994], ["N", 0.1553, 0.9917, 0.8482], ["O", 0.882, 0.9301, 0.6896], ["O", 0.8882, 0.7373, 0.8729], ["O", 0.186, 0.6009, 0.5828], ["N", 0.1203, 0.1297, 0.9715], ["Nb", 0.9032, 0.5875, 0.8582], ["O", 0.6929, 0.4043, 0.803], ["O", 0.1509, 0.62, 0.4201], ["O", 0.3938, 0.983, 0.4362], ["Nb", 0.6338, 0.5657, 0.9445], ["O", 0.6535, 0.861, 0.9434], ["O", 0.3574, 0.9571, 0.5338], ["O", 0.4864, 0.7751, 0.6995], ["O", 0.8527, 0.107, 0.957], ["O", 0.5344, 0.0594, 0.4908], ["Nb", 0.606, 0.5161, 0.8435], ["Nb", 0.0668, 0.9478, 0.813], ["O", 0.4942, 0.6928, 0.9368], ["N", 0.9613, 0.4802, 0.457], ["O", 0.3262, 0.4327, 0.8908], ["O", 0.704, 0.9515, 0.8176], ["O", 0.6242, 0.6246, 0.9897], ["O", 0.2243, 0.8039, 0.4487], ["Nb", 0.3519, 0.3501, 0.8309], ["Nb", 0.9876, 0.2193, 0.8512], ["O", 0.5113, 0.4695, 0.9439], ["O", 0.967, 0.7939, 0.7419], ["O", 0.3344, 0.8549, 0.7964], ["O", 0.9751, 0.9776, 0.4576], ["O", 0.0648, 0.9774, 0.6196], ["N", 0.8762, 0.2836, 0.814], ["O", 0.6284, 0.177, 0.82], ["O", 0.7885, 0.0203, 0.4996], ["O", 0.4695, 0.771, 0.8579], ["Nb", 0.1908, 0.0233, 0.6484], ["Nb", 0.8232, 0.4447, 0.7787], ["O", 0.7918, 0.7285, 0.6948], ["O", 0.3246, 0.4196, 0.4171], ["Nb", 0.7617, 0.8457, 0.6675], ["O", 0.9986, 0.3623, 0.8662], ["O", 0.4848, 0.4184, 0.8285], ["O", 0.3255, 0.0723, 0.8084], ["O", 0.9537, 0.3723, 0.9706], ["O", 0.7641, 0.493, 0.9583], ["O", 0.6073, 0.6672, 0.5062], ["O", 0.2823, 0.0893, 0.49], ["O", 0.8644, 0.8685, 0.9746], ["O", 0.4925, 0.5073, 0.4575], ["O", 0.8859, 0.5129, 0.8985], ["Nb", 0.0003, 0.9314, 0.7213], ["Nb", 0.5878, 0.7553, 0.5926], ["O", 0.3394, 0.3289, 0.4864], ["Nb", 0.6669, 0.0635, 0.7884], ["O", 0.1397, 0.7805, 0.9533], ["Nb", 0.7334, 0.2786, 0.8379], ["O", 0.7789, 0.1311, 0.7658], ["O", 0.0145, 0.6942, 0.4696], ["O", 0.3216, 0.6519, 0.8007], ["O", 0.2447, 0.7586, 0.7269], ["Hf", 0.1477, 0.4187, 0.8816], ["O", 0.6337, 0.0693, 0.9861], ["O", 0.4439, 0.6713, 0.592], ["O", 0.8697, 0.3344, 0.7484], ["O", 0.0507, 0.2197, 0.7388], ["O", 0.5383, 0.565, 0.8845], ["O", 0.4536, 0.9196, 0.9758], ["N", 0.1569, 0.2304, 0.8565], ["O", 0.302, 0.701, 0.6554], ["O", 0.2875, 0.6572, 0.9004], ["Nb", 0.2966, 0.6862, 0.6058], ["Nb", 0.9848, 0.8583, 0.603], ["O", 0.5198, 0.7893, 0.7703], ["N", 0.7134, 0.9363, 0.4446], ["O", 0.8763, 0.8281, 0.4229], ["O", 0.8261, 0.7646, 0.4968], ["O", 0.9967, 0.1411, 0.8992], ["O", 0.5532, 0.6208, 0.8128], ["O", 0.3824, 0.2235, 0.8546], ["O", 0.2581, 0.093, 0.9057], ["O", 0.4923, 0.9262, 0.9051], ["Nb", 0.7516, 0.6717, 0.5413], ["O", 0.0891, 0.53, 0.9181], ["Nb", 0.0577, 0.4405, 0.4947], ["O", 0.8439, 0.8673, 0.6228], ["O", 0.3149, 0.9304, 0.6653], ["O", 0.1126, 0.9475, 0.6894], ["Nb", 0.1694, 0.6837, 0.471], ["O", 0.2204, 0.4466, 0.834], ["O", 0.3925, 0.9294, 0.7316], ["O", 0.3415, 0.6314, 0.4729], ["O", 0.1935, 0.2204, 0.4348], ["O", 0.9171, 0.9511, 0.8326], ["N", 0.5678, 0.6993, 0.4282], ["O", 0.456, 0.8298, 0.4847], ["O", 0.1556, 0.3162, 0.9245], ["O", 0.6866, 0.8247, 0.8731], ["Nb", 0.849, 0.9033, 0.4722], ["Nb", 0.0896, 0.5053, 0.8041], ["O", 0.7499, 0.5752, 0.8454], ["Nb", 0.5049, 0.6823, 0.4726], ["O", 0.6607, 0.6168, 0.5762], ["O", 0.7868, 0.5704, 0.7528], ["O", 0.8225, 0.1861, 0.8703], ["Nb", 0.8181, 0.0824, 0.9118], ["Nb", 0.2561, 0.1119, 0.8544], ["O", 0.5615, 0.0235, 0.7562], ["O", 0.0195, 0.1358, 0.8076], ["Nb", 0.3407, 0.4676, 0.4615], ["O", 0.266, 0.1349, 0.742], ["Nb", 0.4092, 0.9766, 0.4839], ["O", 0.6534, 0.7682, 0.6349], ["O", 0.1008, 0.3725, 0.7815], ["Nb", 0.9334, 0.1948, 0.7679], ["O", 0.9052, 0.6801, 0.9491], ["O", 0.1549, 0.71, 0.5214], ["O", 0.7807, 0.6245, 0.4354], ["O", 0.8199, 0.7573, 0.8036], ["O", 0.7951, 0.5546, 0.5092], ["N", 0.9285, 0.5153, 0.808], ["O", 0.9509, 0.0369, 0.7521], ["O", 0.4953, 0.8887, 0.5945], ["O", 0.0445, 0.7241, 0.6117], ["Hf", 0.805, 0.8014, 0.929], ["Nb", 0.06, 0.6714, 0.5588], ["O", 0.678, 0.3767, 0.8691], ["Nb", 0.3917, 0.5417, 0.9178], ["O", 0.3155, 0.3082, 0.7866], ["Nb", 0.8728, 0.6141, 0.4713], ["Nb", 0.1812, 0.6468, 0.9362], ["O", 0.0787, 0.5898, 0.9814], ["O", 0.0269, 0.5335, 0.5333]]}, "structure_after_r2scan": {"lattice_angstrom": [[12.219, 0.0, 0.0], [0.0, 12.219, 0.0], [0.0, 0.0, 38.304]], "sites_fractional": [["In", 0.973, 0.9493, 0.4033], ["In", 0.2557, 0.2746, 0.3863], ["In", 0.0161, 0.5222, 0.401], ["In", 0.2433, 0.7428, 0.3938], ["In", 0.4986, 0.0072, 0.3935], ["In", 0.725, 0.2155, 0.4022], ["In", 0.5398, 0.5347, 0.4011], ["In", 0.7169, 0.7681, 0.409], ["As", 0.1071, 0.3843, 0.3557], ["As", 0.3767, 0.1334, 0.3548], ["As", 0.1217, 0.8775, 0.3587], ["As", 0.3825, 0.6206, 0.3593], ["As", 0.6377, 0.3789, 0.3641], ["As", 0.8748, 0.1107, 0.3641], ["As", 0.62, 0.8741, 0.357], ["As", 0.8708, 0.6369, 0.3626], ["In", 0.9904, 0.2406, 0.3199], ["In", 0.2492, 0.0016, 0.3184], ["In", 0.9954, 0.7445, 0.3194], ["In", 0.2502, 0.5021, 0.3189], ["In", 0.5096, 0.2609, 0.3192], ["In", 0.7501, 0.9992, 0.3195], ["In", 0.4977, 0.7483, 0.3183], ["In", 0.7628, 0.5069, 0.3207], ["As", 0.125, 0.125, 0.2791], ["As", 0.375, 0.375, 0.2791], ["As", 0.125, 0.625, 0.2791], ["As", 0.375, 0.875, 0.2791], ["As", 0.625, 0.125, 0.2791], ["As", 0.875, 0.375, 0.2791], ["As", 0.625, 0.625, 0.2791], ["As", 0.875, 0.875, 0.2791], ["In", 0.0, 0.0, 0.2392], ["In", 0.25, 0.25, 0.2392], ["In", 0.0, 0.5, 0.2392], ["In", 0.25, 0.75, 0.2392], ["In", 0.5, 0.0, 0.2392], ["In", 0.75, 0.25, 0.2392], ["In", 0.5, 0.5, 0.2392], ["In", 0.75, 0.75, 0.2392], ["As", 0.125, 0.375, 0.1994], ["As", 0.375, 0.125, 0.1994], ["As", 0.125, 0.875, 0.1994], ["As", 0.375, 0.625, 0.1994], ["As", 0.625, 0.375, 0.1994], ["As", 0.875, 0.125, 0.1994], ["As", 0.625, 0.875, 0.1994], ["As", 0.875, 0.625, 0.1994], ["In", 0.0, 0.25, 0.1595], ["In", 0.25, 0.0, 0.1595], ["In", 0.0, 0.75, 0.1595], ["In", 0.25, 0.5, 0.1595], ["In", 0.5, 0.25, 0.1595], ["In", 0.75, 0.0, 0.1595], ["In", 0.5, 0.75, 0.1595], ["In", 0.75, 0.5, 0.1595], ["As", 0.125, 0.125, 0.1196], ["As", 0.375, 0.375, 0.1196], ["As", 0.125, 0.625, 0.1196], ["As", 0.375, 0.875, 0.1196], ["As", 0.625, 0.125, 0.1196], ["As", 0.875, 0.375, 0.1196], ["As", 0.625, 0.625, 0.1196], ["As", 0.875, 0.875, 0.1196], ["In", 0.0027, 0.9989, 0.0803], ["In", 0.25, 0.2524, 0.0792], ["In", 0.0064, 0.4901, 0.0793], ["In", 0.2549, 0.7496, 0.0788], ["In", 0.4998, 0.9959, 0.0793], ["In", 0.7502, 0.2514, 0.0792], ["In", 0.4894, 0.5075, 0.0779], ["In", 0.7527, 0.7456, 0.081], ["As", 0.1161, 0.3551, 0.037], ["As", 0.3729, 0.1205, 0.0386], ["As", 0.1204, 0.8717, 0.0386], ["As", 0.3835, 0.6431, 0.0354], ["As", 0.6148, 0.3655, 0.0369], ["As", 0.8889, 0.1344, 0.0409], ["As", 0.6271, 0.8673, 0.0425], ["As", 0.8848, 0.6277, 0.0418], ["In", 0.9967, 0.2197, 0.9862], ["In", 0.2195, 0.0224, 0.0006], ["In", 0.9954, 0.7527, 0.9947], ["In", 0.2185, 0.5207, 0.0104], ["In", 0.5286, 0.2025, 0.9983], ["In", 0.7689, 0.9918, 0.0091], ["In", 0.5358, 0.7795, 0.986], ["In", 0.7344, 0.5197, 0.0093], ["O", 0.1011, 0.2685, 0.4979], ["O", 0.6902, 0.0675, 0.916], ["O", 0.7641, 0.1809, 0.4536], ["O", 0.7029, 0.7724, 0.7368], ["N", 0.1612, 0.8965, 0.7604], ["O", 0.0888, 0.7536, 0.8074], ["Nb", 0.2288, 0.2046, 0.4779], ["Nb", 0.8198, 0.807, 0.8304], ["Nb", 0.1576, 0.1469, 0.9163], ["Hf", 0.8322, 0.6772, 0.7398], ["O", 0.8941, 0.6454, 0.5587], ["N", 0.2664, 0.7935, 0.5871], ["N", 0.1879, 0.4826, 0.4737], ["Nb", 0.6808, 0.0575, 0.4662], ["Nb", 0.5479, 0.0177, 0.9432], ["O", 0.3014, 0.0209, 0.6076], ["Hf", 0.9491, 0.5126, 0.9453], ["O", 0.6866, 0.7837, 0.5571], ["O", 0.243, 0.3149, 0.7105], ["Nb", 0.5659, 0.8332, 0.7246], ["Nb", 0.4515, 0.704, 0.8069], ["O", 0.5989, 0.1118, 0.4201], ["Nb", 0.3388, 0.7626, 0.6889], ["O", 0.086, 0.5372, 0.848], ["Nb", 0.3078, 0.957, 0.7631], ["O", 0.7058, 0.6891, 0.9116], ["N", 0.2918, 0.5715, 0.9617], ["Nb", 0.365, 0.9116, 0.5806], ["O", 0.8731, 0.9264, 0.91], ["O", 0.4764, 0.1488, 0.9481], ["O", 0.6473, 0.8842, 0.6831], ["O", 0.014, 0.8132, 0.5525], ["O", 0.1479, 0.5552, 0.7707], ["Hf", 0.2121, 0.7109, 0.7757], ["O", 0.1854, 0.1191, 0.6638], ["Nb", 0.2141, 0.2299, 0.7442], ["Nb", 0.5747, 0.7984, 0.8921], ["N", 0.1737, 0.9389, 0.8404], ["O", 0.8824, 0.896, 0.692], ["O", 0.8995, 0.7017, 0.8605], ["O", 0.187, 0.5758, 0.578], ["N", 0.1339, 0.1219, 0.9652], ["Nb", 0.921, 0.5529, 0.8511], ["O", 0.7062, 0.3591, 0.7979], ["O", 0.1543, 0.6124, 0.4164], ["O", 0.3969, 0.967, 0.4348], ["Nb", 0.6429, 0.5643, 0.9344], ["O", 0.6506, 0.8604, 0.9449], ["O", 0.3684, 0.9439, 0.5341], ["O", 0.4891, 0.7305, 0.6947], ["O", 0.8755, 0.1273, 0.9553], ["O", 0.5352, 0.043, 0.4891], ["Nb", 0.6257, 0.475, 0.8404], ["Nb", 0.0753, 0.9082, 0.8068], ["O", 0.5028, 0.6933, 0.927], ["N", 0.9617, 0.4618, 0.4528], ["O", 0.3271, 0.4659, 0.8936], ["O", 0.7294, 0.9147, 0.8006], ["O", 0.6401, 0.6398, 0.9805], ["O", 0.2279, 0.79, 0.4475], ["Nb", 0.3686, 0.3087, 0.8235], ["Nb", 0.0035, 0.191, 0.8472], ["O", 0.5107, 0.4875, 0.9458], ["O", 0.9841, 0.7447, 0.7343], ["O", 0.3369, 0.8136, 0.794], ["O", 0.9752, 0.9629, 0.4579], ["O", 0.0749, 0.953, 0.615], ["N", 0.8897, 0.2441, 0.8088], ["O", 0.6414, 0.1326, 0.8139], ["O", 0.7876, 0.0024, 0.4996], ["O", 0.4846, 0.7539, 0.8549], ["Nb", 0.1962, 0.9911, 0.6469], ["Nb", 0.8416, 0.3977, 0.7747], ["O", 0.818, 0.6858, 0.6851], ["O", 0.3317, 0.405, 0.4145], ["Nb", 0.7743, 0.8131, 0.665], ["O", 0.0383, 0.3341, 0.8571], ["O", 0.4997, 0.383, 0.8266], ["O", 0.3496, 0.033, 0.8041], ["O", 0.9656, 0.3702, 0.9649], ["O", 0.7679, 0.4914, 0.9527], ["O", 0.6097, 0.6513, 0.504], ["O", 0.2806, 0.0688, 0.4886], ["O", 0.8547, 0.8646, 0.9835], ["O", 0.4962, 0.4933, 0.4555], ["O", 0.9049, 0.4885, 0.8938], ["Nb", 0.0115, 0.889, 0.7206], ["Nb", 0.5929, 0.7228, 0.5912], ["O", 0.3431, 0.3085, 0.483], ["Nb", 0.6795, 0.032, 0.7776], ["O", 0.1268, 0.7912, 0.9566], ["Nb", 0.7437, 0.2364, 0.8322], ["O", 0.7911, 0.1012, 0.7545], ["O", 0.0167, 0.6738, 0.4662], ["O", 0.337, 0.6111, 0.7983], ["O", 0.2489, 0.7123, 0.7239], ["Hf", 0.1687, 0.4276, 0.8826], ["O", 0.6362, 0.0707, 0.9849], ["O", 0.4486, 0.6385, 0.5893], ["O", 0.8925, 0.2938, 0.7439], ["O", 0.0647, 0.1629, 0.7359], ["O", 0.5939, 0.5254, 0.8849], ["O", 0.4562, 0.9245, 0.9694], ["N", 0.1657, 0.1623, 0.851], ["O", 0.3012, 0.665, 0.6512], ["O", 0.2833, 0.6839, 0.9058], ["Nb", 0.3005, 0.6549, 0.6015], ["Nb", 0.9898, 0.8367, 0.5994], ["O", 0.5265, 0.7547, 0.7686], ["N", 0.7134, 0.9241, 0.4435], ["O", 0.8774, 0.8179, 0.4216], ["O", 0.828, 0.7455, 0.4938], ["O", 0.0109, 0.1265, 0.8971], ["O", 0.5641, 0.5886, 0.8149], ["O", 0.3892, 0.1909, 0.8509], ["O", 0.2729, 0.0548, 0.9024], ["O", 0.5148, 0.9353, 0.8984], ["Nb", 0.7538, 0.6473, 0.5384], ["O", 0.0958, 0.5392, 0.9165], ["Nb", 0.0595, 0.4221, 0.4902], ["O", 0.8504, 0.8463, 0.6217], ["O", 0.3144, 0.8906, 0.6644], ["O", 0.11, 0.9097, 0.6847], ["Nb", 0.1726, 0.6658, 0.4677], ["O", 0.2402, 0.3975, 0.8341], ["O", 0.3983, 0.8825, 0.7286], ["O", 0.3438, 0.614, 0.4706], ["O", 0.2003, 0.2012, 0.432], ["O", 0.9281, 0.9083, 0.8311], ["N", 0.5677, 0.689, 0.4264], ["O", 0.4544, 0.8131, 0.4838], ["O", 0.1782, 0.2978, 0.9143], ["O", 0.7003, 0.828, 0.8636], ["Nb", 0.849, 0.8883, 0.4714], ["Nb", 0.108, 0.4515, 0.8016], ["O", 0.772, 0.5286, 0.8365], ["Nb", 0.5052, 0.6689, 0.4709], ["O", 0.6658, 0.5869, 0.5728], ["O", 0.8059, 0.519, 0.7462], ["O", 0.8392, 0.1532, 0.8658], ["Nb", 0.839, 0.0757, 0.9124], ["Nb", 0.2731, 0.0594, 0.8501], ["O", 0.5749, 0.9814, 0.7468], ["O", 0.0287, 0.0925, 0.8058], ["Nb", 0.3457, 0.4493, 0.4593], ["O", 0.2833, 0.0878, 0.7378], ["Nb", 0.4094, 0.9611, 0.4828], ["O", 0.6626, 0.7328, 0.6324], ["O", 0.1209, 0.3174, 0.7793], ["Nb", 0.9457, 0.1495, 0.765], ["O", 0.9065, 0.6788, 0.9496], ["O", 0.1574, 0.6898, 0.518], ["O", 0.7805, 0.6083, 0.4324], ["O", 0.8315, 0.7173, 0.7922], ["O", 0.7962, 0.5334, 0.5052], ["N", 0.9499, 0.4712, 0.8027], ["O", 0.9582, 0.9819, 0.7562], ["O", 0.5031, 0.858, 0.5938], ["O", 0.0485, 0.7029, 0.6079], ["Hf", 0.8071, 0.8055, 0.9373], ["Nb", 0.0625, 0.6492, 0.5549], ["O", 0.6922, 0.3306, 0.8645], ["Nb", 0.3888, 0.5672, 0.9241], ["O", 0.336, 0.2673, 0.779], ["Nb", 0.8733, 0.5963, 0.4679], ["Nb", 0.1744, 0.6609, 0.939], ["O", 0.0768, 0.5895, 0.9816], ["O", 0.0289, 0.5129, 0.5289]]}, "definitions": "The barrier for holes is the channel's valence edge less the insulator's, and that for electrons is the insulator's conduction edge less the channel's. By our own rule, the glass's valence edge passes over one filled level for every 20 anions, which in oxides usually puts it 0.2 to 0.7 eV under the highest, and with nitrogen can put it further. Its conduction edge passes over up to as many empty levels that are spread over fewer than ten atoms.", "run_times": ["r²SCAN and HSE06 on the channel's crystal in our DFT code (8 atoms): 52 s on 16 vCPUs (AMD EPYC).", "melt, quench and vibrations of the glass with PET-MAD, 6 runs (100 atoms): 1,738 to 2,160 s each on 4 vCPUs (AMD EPYC).", "r²SCAN relaxation of the glass in our DFT code, 6 runs (100 atoms): 207 to 495 s each on 16 vCPUs (AMD EPYC, Intel Xeon).", "levels of the glass in our DFT code, once with HSE06 and twice with dielectric-dependent PBE0, 6 runs (100 atoms): 319 to 639 s each on 16 vCPUs (AMD EPYC, Intel Xeon).", "melt and quench of the insulator on the channel with PET-MAD, 10 runs (256 atoms): 662 to 1,524 s each on 16 vCPUs (AMD EPYC, Intel Xeon).", "r²SCAN relaxation of the stack in our DFT code, 10 runs (256 atoms): 535 to 1,210 s each on 16 vCPUs (AMD EPYC, Intel Xeon)."]}